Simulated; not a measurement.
{"property": "capture of carriers at a defect's level", "host": "crystalline InGaZnO₄, with Ga and Zn ordered in rows", "formula": "InGaZnO4", "space_group": "P2/m", "defect": "N on a site of O", "symbol": "N_O", "level": "(+1/0)", "lies_on": "site 1 of O's 4 kinds (2 Ga and 2 Zn at a mean 1.99 Å in the crystal)", "method": "Every value is calculated by DFT, and not measured, in our plane-wave PAW DFT code. Each is under its method's name: the screened hybrid HSE06; DD-r²SCAN, which is r²SCAN with a share of 1/ε∞ = 0.247 of unscreened exact exchange; the middle-range hybrid HISS; or plain r²SCAN, whose gap is too narrow. The cell has 168 sites, on r²SCAN's lattice, with one mean-value k-point and smooth cutoffs centred on 510 eV (HSE06 and HISS) and 540 eV (DD-r²SCAN and r²SCAN). Each charge's start came from a search of many sites, shapes and spins in r²SCAN and HSE06, on an earlier build. HSE06 relaxed those starts. To find two states that a downhill path joins, one charge's structure is then given the other charge and relaxed. Each method relaxed both states at those spins, and followed each along the line through the minima, with closed shells kept unpolarised. Lower electronic states were searched for at both minima's structures, and not at the other points. The points take a looser SCF tolerance than the default, which moved a test's energy by under 0.2 meV. Where the carrier leaves its orbital on the defect, the difference of the two curves is extended as a straight line. Levels have Kumagai and Oba's correction (Phys. Rev. B 89, 195205), and count from that method's own band edges. The ions beyond the cell are added, as a second vibration that a point charge displaces, to the relaxation energies, Huang–Rhys factors, light, barriers and cross-sections. Cross-sections follow Alkauskas, Yan and Van de Walle (Phys. Rev. B 90, 075202), on each method's anharmonic curves. All take HSE06's electron–phonon coupling with the bands within 26 meV of the edge, uncorrected for the cell's charge, and a point charge's Sommerfeld factor at HSE06's harmonic mean mass. That analysis is by our own code. There is no spin–orbit coupling, dispersion term, vibrational entropy or narrowing of the gap by vibrations.", "lab_check": {"result": "This kind missed most of the marks that were set before it was compared with measurements. Only its levels passed. The figures are HSE06's, mostly for Si, Ge and GaN, and no gate oxide or silicon nitride was checked.", "levels": "Passed in HSE06 and DD-r²SCAN, and missed in the other two. 55 of 57 were found, and missed by 0.13 eV on average (10% of the gap), and by up to 0.67. DD-r²SCAN's missed by 0.13, HISS's by 0.18 and r²SCAN's by 0.28. Differences within a host missed by 0.14 eV, which is 90% of their mean size, though those over 0.2 eV had the right sign in 93% of pairs. The only three in oxides (Ga₂O₃ and ZnO) were all about 0.4 eV too shallow (34 to 71% of their depth). HSE06's gaps of GaN and AlN are 8% too narrow, and the other hybrids' 5 to 16% too wide. Oxides' gaps may be further off.", "relaxation_energies": "Missed. 20 were too large by 0.17 eV on average (53% of the measured mean), as an offset and not a factor, and the other hybrids' were larger still. In GaN about 0.07 eV of that comes from how the measured ones are defined. Changes within a host were good to 28%, and those over 0.1 eV had the right sign in 96% of pairs. Ten phonon energies were 37% too low, largely as they leave out the ions beyond the cell.", "light": "Missed. All 16 energies were too low, by 0.45 eV on average (17%; DD-r²SCAN's missed by 12% and HISS's by 11%) and by up to 1.3 in ZnO, though changes over 0.2 eV within a host all had the right sign. Ten widths in GaN were within 11% on average, but their order was unreliable.", "cross_sections": "Missed badly. 30 of 44 got a value. The 16 that release under three times their relaxation energy were off by a median factor of 10, and by up to 10⁵. The other 14 were off by a median factor of about 6,000, and by up to 10¹⁰ or more, nearly all too low, as were all 7 at attractive centres.", "barriers": "Missed. The cross-sections' own had a value for only 11, which missed by 0.02 eV on average, or as much as their size. Of the 16 classical barriers on the curves, 8 were under 0.1 eV, and the rest were 0.12 to 2.3 eV. So a high barrier or a small cross-section here doesn't show that the real capture is slow."}, "known_error": "A random sample, of 69 levels of 25 defects, was repeated in HSE06 in a cell about twice as large, at one k-point. In gaps over 2 eV the levels moved by 0.3% of the gap on average, the relaxation energies by 1.5% of their mean and the barriers by 5% of theirs. In narrower gaps those were 1.3%, 7% and 27%, the last mostly in a few cases. Cross-sections typically moved under twofold, but at worst by over 10⁵ (in Ge). By the later, fuller set of those repeats, about one in nine distances between the minima, and one in seven Huang–Rhys factors, moved by 10% or more. Searching 26 crossings in all coordinates changed their barriers by about 20% of their mean, and lowered 5 by over 0.1 eV. In a small cell, VASP's HSE06 repeated 172 sums of the two relaxation energies to 0.3% of their mean in the wider gaps, and to 0.5% in the narrower. In one more it ended in another electronic state, and was 55% higher. A barrier that rests on an extended curve is rough. Searching 61 defects again, with three times the random moves, found a lower state at 7 of their 183 stable charges (4%).", "definitions": "Q is the mass-weighted distance along the straight line from the higher charge's minimum (x = 0) to the lower's (x = 1). A charge's relaxation energy is its energy at the other's structure above its own minimum. Its phonon energy is from the cell's curvature along Q about that minimum, and its Huang–Rhys factor counts the phonons in its relaxation. A barrier on the curves is the least classical energy at which the two states meet, with the carrier at its band's edge. Tunnelling or a crossing off the line can make a real activation energy far lower, and a repulsive centre's field adds to it. Marcus's is (released − λ)²/4λ, for the mean relaxation energy λ, where the two are within twofold. A capture is inverted if it releases more than the final charge's relaxation energy. Light's energies are vertical ones, between the level and that band's edge. They're given where they lie in the gap and both charges keep the carrier on the defect, and don't show that it glows. A width is at half height, for a Gaussian. It takes one vibration along the line for all those in the cell, and so is narrower than they would give wherever soft and stiff ones both take part. A cross-section is for direct capture by many phonons alone, into one final structure, and is the coefficient over √(3kT/m), with the density-of-states mass. It leaves out capture through excited or hydrogen-like states, other vibrations, Auger capture and light, so a real one can be far larger. The carrier is taken to be in its band, though many oxides trap holes by themselves. A host's atom between the sites, with an empty site beside it, has sometimes just swung aside by about 1 Å, with its bonds whole. A small v is a vacancy.", "notes_with_values_in_HSE06_unless_they_name_another_method": ["Some of these results are doubtful; see the notes after them."], "band_gap_eV": {"HSE06": 3.02, "DD-r²SCAN": 4.08, "HISS": 4.04, "r²SCAN": 1.79}, "level_above_valence_band_eV": {"HSE06": 0.79, "DD-r²SCAN": 1.37, "HISS": 1.27, "r²SCAN": 0.16}, "distance_between_the_minima_u½Å": {"HSE06": 2.12, "DD-r²SCAN": 2.29, "HISS": 2.49, "r²SCAN": 1.64}, "longest_move_of_an_atom_Å": {"HSE06": 0.12, "DD-r²SCAN": 0.13, "HISS": 0.15, "r²SCAN": 0.11}, "part_of_each_relaxation_energy_from_ions_beyond_the_cell_eV": 0.26, "states": [{"charge": 1, "net_spin_μB": 2, "structure_in_HSE06": "One N lies on a 4-fold site of O, with 1 Ga at 1.95 Å and 2 Zn at 2.04 to 2.05 Å.", "relaxation_is_a_rough_one_from_an_extended_curve_in": "r²SCAN", "relaxation_energy_eV": {"HSE06": 0.73, "DD-r²SCAN": 0.83, "HISS": 0.94, "r²SCAN": 0.53}, "phonon_energy_meV": {"HSE06": 30, "DD-r²SCAN": 30, "HISS": 30, "r²SCAN": 29}, "Huang_Rhys_factor": {"HSE06": 19.0, "DD-r²SCAN": 23.0, "HISS": 26.0, "r²SCAN": 13.0}}, {"charge": 0, "net_spin_μB": 1, "structure_in_HSE06": "One N lies on a 4-fold site of O, with 1 Ga at 1.88 Å and 2 Zn at 1.94 Å.", "relaxation_energy_eV": {"HSE06": 0.86, "DD-r²SCAN": 0.98, "HISS": 1.11, "r²SCAN": 0.6}, "phonon_energy_meV": {"HSE06": 34, "DD-r²SCAN": 35, "HISS": 35, "r²SCAN": 32}, "Huang_Rhys_factor": {"HSE06": 21.0, "DD-r²SCAN": 24.0, "HISS": 28.0, "r²SCAN": 14.0}}], "electron_capture": {"reaction": "N_O(+1) + e⁻ → N_O(0)", "centre": "attractive", "energy_released_eV": {"HSE06": 2.23, "DD-r²SCAN": 2.72, "HISS": 2.77, "r²SCAN": 1.63}, "Marcus's_barrier_eV": {"HSE06": 0.65, "DD-r²SCAN": 0.9, "HISS": 0.75, "r²SCAN": 0.51}, "emitted_light_eV": {"HSE06": 1.37, "DD-r²SCAN": 1.74, "HISS": 1.67, "r²SCAN": 1.04}, "its_width_at_0_K_eV": {"HSE06": 0.47, "DD-r²SCAN": 0.49, "HISS": 0.52, "r²SCAN": 0.41}, "absorbed_light_that_frees_the_carrier_eV": {"HSE06": 2.96, "DD-r²SCAN": 3.55, "HISS": 3.71}, "doubts_on_the_cross_section": "The coupling along the line is very weak, as it is where symmetry forbids it, so other vibrations, or a band just past the edge, may carry the capture. With the coupling at N_O(+1) instead, HSE06 gives 2.6e-23 cm². An attractive centre often captures much faster through its hydrogen-like states.", "direct_multiphonon_cross_section_at_300_K_cm²": {"HSE06": 3.8e-22, "DD-r²SCAN": 3.7e-24, "HISS": 3.9e-23, "r²SCAN": 4.3e-21}, "its_range_among_the_hybrids_in_decades": 2.0, "in_HSE06": {"coupling_eV_per_u½Å": 0.0008, "coupling_taken_at": "N_O(0)", "Sommerfeld_factor_at_300_K": 6.9, "coefficient_at_300_K_cm³_per_s": 8.8e-15, "cross_section_cm²": {"150 K": 4.2e-23, "450 K": 2.9e-21}, "its_activation_energy_near_300_K_eV": 0.12}}, "hole_capture": {"reaction": "N_O(0) + h⁺ → N_O(+1)", "centre": "neutral", "energy_released_eV": {"HSE06": 0.79, "DD-r²SCAN": 1.37, "HISS": 1.27, "r²SCAN": 0.16}, "barrier_rests_on_an_extended_curve_in": "HSE06 and r²SCAN", "barrier_on_the_curves_eV": {"HSE06": 0.0, "HISS": 0.04, "r²SCAN": 0.07}, "Marcus's_barrier_eV": {"HSE06": 0.0, "DD-r²SCAN": 0.06, "HISS": 0.02, "r²SCAN": 0.07}, "emitted_light_eV": {"HSE06": 0.06, "DD-r²SCAN": 0.53, "HISS": 0.33}, "absorbed_light_that_frees_the_carrier_eV": {"HSE06": 1.65, "DD-r²SCAN": 2.35, "HISS": 2.38, "r²SCAN": 0.76}, "direct_multiphonon_cross_section_at_300_K_cm²": {"HSE06": 3.5e-15, "DD-r²SCAN": 3e-16, "HISS": 1.8e-15, "r²SCAN": 1.5e-16}, "its_range_among_the_hybrids_in_decades": 1.1, "in_HSE06": {"coupling_eV_per_u½Å": 0.013, "coupling_taken_at": "N_O(+1)", "Sommerfeld_factor_at_300_K": 1.0, "coefficient_at_300_K_cm³_per_s": 2.9e-08, "cross_section_cm²": {"150 K": 5.4e-15, "450 K": 2.6e-15}, "its_activation_energy_near_300_K_eV": -0.02}}, "agreement_between_methods": {"the_level_lies": {"in the gap's lower half": "HSE06, DD-r²SCAN, HISS and r²SCAN"}, "the_lower_barrier_on_the_curves_is": {"the hole's": "HSE06, DD-r²SCAN, HISS and r²SCAN"}, "the_electron's_capture_is": {"inverted": "HSE06, DD-r²SCAN, HISS and r²SCAN"}, "the_hole's_capture_is": {"inverted": "HSE06, DD-r²SCAN and HISS", "not inverted": "r²SCAN"}, "range_of_λ_among_the_hybrids_as_percent_of_its_mean": 25}, "atoms_in_HSE06": {"orbital_that_takes_the_carrier": "By Löwdin's projections at x = 0.5 and one k-point, which can make like atoms differ, it has 55% on N1 (mostly p), 6% on O5 (mostly p), 6% on O6 (mostly p), 5% on Zn2 (mostly d) and 5% on Zn1 (mostly d), and 1% on the half of the atoms that is furthest from the defect.", "bonds_and_near_distances_that_change_most_Å_from_+1_to_0": ["Zn2–O3 2.277 → 2.406", "Zn1–O4 2.284 → 2.409", "Zn2–N1 2.048 → 1.939", "Zn1–N1 2.043 → 1.939", "Ga1–N1 1.946 → 1.877", "Zn1–O7 1.949 → 2.003"], "columns": "atom | place at x = 0, in Å from the defect's middle | move to x = 1, in Å | moments at x = 0 and 1, in μB | Bader charges likewise", "nearest_atoms": ["N1 | 0.00 0.00 0.00 | 0.01 0.01 -0.05 | 1.34 0.74 | -0.81 -1.20", "Ga1 | -1.68 -0.97 0.08 | 0.08 0.05 -0.01 | 0.04 0.03 | 1.95 1.93", "Zn1 | 1.82 -0.92 0.11 | -0.11 0.01 0.02 | 0.09 0.03 | 1.35 1.31", "Zn2 | 0.11 2.04 0.10 | -0.04 -0.10 0.03 | 0.09 0.03 | 1.35 1.31", "Ga2 | 0.03 0.02 -2.67 | 0.01 0.01 0.02 | 0.02 0.03 | 1.96 1.96", "O1 | -1.50 -0.86 -2.10 | -0.01 0.00 -0.05 | 0.04 0.04 | -1.32 -1.33", "O2 | -1.64 -0.95 2.01 | 0.01 0.01 0.01 | 0.02 0.02 | -1.33 -1.33", "O3 | -0.01 1.82 -2.16 | -0.01 0.03 -0.11 | 0.06 0.02 | -1.31 -1.33", "O4 | 1.58 -0.91 -2.16 | 0.02 -0.02 -0.12 | 0.05 0.02 | -1.31 -1.33", "O5 | 0.09 1.94 2.07 | 0.00 0.04 0.07 | 0.07 0.02 | -1.28 -1.30", "O6 | 1.73 -0.89 2.08 | 0.03 -0.01 0.06 | 0.07 0.02 | -1.28 -1.30", "O7 | 3.46 0.09 -0.17 | -0.03 -0.02 0.00 | 0.00 0.00 | -1.34 -1.34"]}, "curves_in_HSE06": {"columns": "x | Q in u½Å | the cell's energy in eV above its own minimum, of N_O(+1) | of N_O(0). Brackets mark a point that the curve leaves out, as one charge's electrons are changing their state there or before it, and a dash one that wasn't obtained.", "points": ["-2.28 | -4.82 | 2.600 | –", "-1.68 | -3.55 | 1.402 | (4.004)", "-1.10 | -2.34 | 0.604 | 2.554", "-0.54 | -1.15 | 0.143 | 1.393", "0.00 | 0.00 | 0.000 | 0.595", "0.25 | 0.53 | 0.030 | 0.337", "0.50 | 1.06 | 0.120 | 0.151", "0.75 | 1.59 | 0.266 | 0.038", "1.00 | 2.12 | 0.468 | 0.000", "1.48 | 3.14 | (0.987) | 0.143", "1.99 | 4.21 | (1.480) | 0.604", "2.50 | 5.29 | – | 1.403", "3.03 | 6.42 | – | 2.601"]}, "host_crystal": {"primitive_cell_Å": ["6.6346 0.0248 0.0275", "-1.6479 2.8543 0.0000", "1.6985 0.9806 8.6074"], "supercell_matrix": [[-2, -3, 1], [0, 3, -1], [-1, -3, -1]], "nearest_image_Å": 13.2, "means_over_directions_in_r²SCAN": {"optical_permittivity": 4.05, "static_permittivity": 11.9, "mean_longitudinal_optical_phonon_meV": 70}, "masses_of_one_band_and_valley_in_HSE06": {"electron": {"density_of_states": 0.25, "harmonic_mean": 0.25}, "hole": {"density_of_states": 2.1, "harmonic_mean": 1.7}}}, "notes_on_the_results": {"notes_with_values_in_HSE06_unless_they_name_another_method": ["N_O(+1) is never the lowest charge (a negative U), by at least 0.60 eV: +4 and 0 are equal at 1.07 eV from the valence band's edge, though their lowest states and its own aren't all on one kind of site.", "This N_O(0) lies 0.32 eV above the lowest that was found at that charge, which lies on site 3 of O's 4 kinds (2 Ga and 2 Zn at a mean 2.03 Å in the crystal). The level between the two charges' lowest states, which needs a change of site, is at 0.47 eV from the valence band's edge."]}, "run_times": ["HSE06 relaxation and search for lower electronic states in our DFT code (168 atoms): 39 s on one H100.", "HSE06 relaxation and search for lower electronic states in our DFT code, 3 runs (168 atoms): 24 to 36 s each on one H200.", "HSE06 in our DFT code: both charges' relaxations, the points of both curves, and the searches for lower electronic states (168 atoms): 229 s on one H200.", "HSE06 relaxation of the perfect supercell, and band edges in the primitive cell, in our DFT code (168 atoms): 20 s on one H200.", "HSE06 electron–phonon couplings with the band edges in our DFT code (168 atoms): 198 s on one H200.", "DD-r²SCAN in our DFT code: both charges' relaxations, the points of both curves, and the searches for lower electronic states (168 atoms): 332 s on one H200.", "DD-r²SCAN relaxation of the perfect supercell, and band edges in the primitive cell, in our DFT code (168 atoms): 27 s on one H200.", "HISS in our DFT code: both charges' relaxations, the points of both curves, and the searches for lower electronic states (168 atoms): 324 s on one H200.", "HISS relaxation of the perfect supercell, and band edges in the primitive cell, in our DFT code (168 atoms): 41 s on one H200.", "r²SCAN in our DFT code: both charges' relaxations, the points of both curves, and the searches for lower electronic states (168 atoms): 757 s on 32 vCPUs (AMD EPYC).", "r²SCAN relaxation of the perfect supercell, and band edges in the primitive cell, in our DFT code (168 atoms): 18 s on 32 vCPUs (AMD EPYC)."]}